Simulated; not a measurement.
{"formula": "KV(HPO3)2", "space_group": "Cmc2_1", "property": "relaxed structure and formation energy", "method": {"name": "r²SCAN+U (U = 1 eV on V)", "program": "dft", "known_error": "On oxides and halides with a U in our tests, it missed measured formation enthalpies by 0.03 eV per atom and volumes by 1% on average. Its competing phases and elements may have used any of our builds. Put on one zero, their energies agreed within 0.13 meV per atom in nine of ten, but about one magnetic run in fifty ended in another state."}, "notes": ["A learned potential took the relaxation's first steps, and DFT finished it. No distortion of lower symmetry was looked for, except any that an order of spins or orbitals brings, so the crystal may be unstable against one.", "The hull is built from a list of measured and predicted phases of these elements, in the same method. Most of those were relaxed by a learned potential and then loosely by DFT, which in a few left the potential's cell as it was.", "The energies of the metals with a U, and of O₂, F₂ and Cl₂, each have a shift that is fitted to measured formation enthalpies.", "A label such as H1 counts that element's sites, in the structure's order.", "The formation energy is relative to bcc K, V's fitted energy, H₂ molecules, black P (measured enthalpies usually start from red P or else from white P, which lies higher) and O₂'s fitted energy.", "Our list of phases has no other structure of this formula, so none was compared.", "In our tests on oxides, the gap in r²SCAN with a U missed measured ones by 0.5 eV on average, and was about as often too wide as too narrow.", "r²SCAN+U can choose the wrong magnetic order, or give one to a crystal that really has none.", "With a U, an order of the d orbitals can distort a crystal far more than it really does."], "caution": "Some of these results are doubtful; see the notes after them.", "values": {"formation_energy_eV_per_atom": -2.098, "energy_above_hull_meV_per_atom": 0, "band_gap_eV": 1.28, "gap_is_direct": true, "least_direct_gap_eV": 1.28, "density_g_per_cm3": 2.75, "volume_Å3_per_atom": 12.57, "magnetic_order": "ferromagnetic", "kind_of_order_is_decided_in_this_method": false, "net_moment_μB_per_formula_unit": 2.0, "dimensions_of_bonding": 3, "is_polar": true, "nearest_neighbours_Å": {"H–P": 1.39, "P–O": 1.52, "V–O": 1.99, "K–O": 2.9}, "neighbours": {"K": "9 O at 2.90 to 3.00 Å and 3 H at 3.15 Å", "V": "6 O at 1.99 to 2.05 Å [VO₆ octahedron]", "H1": "1 P at 1.39 Å and 3 K at 3.15 Å", "H2": "1 P at 1.39 Å", "P1 and P2": "1 H at 1.39 Å and 3 O at 1.52 to 1.54 Å", "O1 and O4": "1 P at 1.52 to 1.53 Å, 1 V at 1.99 to 2.04 Å (P–O–V 159°) and 1 K at 2.90 to 2.91 Å", "O2 and O3": "1 P at 1.53 to 1.54 Å, 1 V at 2.00 to 2.05 Å (P–O–V 125°) and 2 K at 2.96 to 3.00 Å"}, "shortest_distances_of_other_pairs_Å": {"K–V": 3.6}, "lowest_mixture_of_other_formulas": [{"formula": "K3V3(PO4)4·H2O", "space_group": "Pnna", "share_of_atoms": 0.604, "formation_energy_eV_per_atom": -2.457}, {"formula": "KVP2O7", "space_group": "P2_1/c", "share_of_atoms": 0.229, "formation_energy_eV_per_atom": -2.606, "structure_is_from": "the Materials Project"}, {"formula": "PH3", "space_group": "Pnma", "share_of_atoms": 0.167, "formation_energy_eV_per_atom": -0.032, "structure_is_from": "our own calculations"}], "energy_above_that_mixture_meV_per_atom": -11}, "structure": {"cell": {"a": 5.318, "b": 9.311, "c": 12.186}, "sites": [["K", "4a", 0, 0.1646, 0], ["V", "4a", 0, 0.1683, 0.2954], ["H", "4a", 0, 0.1674, 0.5506], ["H", "4a", 0, 0.4984, 0.7386], ["P", "4a", 0, 0.1661, 0.6649], ["P", "4a", 0, 0.4978, 0.8527], ["O", "4a", 0, 0.0089, 0.6975], ["O", "4a", 0, 0.3472, 0.394], ["O", "8b", 0.2358, 0.4175, 0.8924], ["O", "8b", 0.2383, 0.2463, 0.6983]], "relaxed_in": "r²SCAN+U (U = 1 eV on V)", "before_relaxation": {"source": "a calculated one from the Materials Cloud three-dimensional crystals database, as copied in the data set Massive Atomic Diversity", "space_group": "P6_3mc", "cell": {"a": 5.337, "c": 11.991}, "sites": [["K", "2b", "1/3", "2/3", 0], ["V", "2b", "1/3", "2/3", 0.2968], ["H", "2a", 0, 0, 0.2349], ["H", "2b", "1/3", "2/3", 0.5482], ["P", "2a", 0, 0, 0.3522], ["P", "2b", "1/3", "2/3", 0.6657], ["O", "6c", 0.1583, 0.8417, 0.3945], ["O", "6c", 0.4935, 0.5065, 0.6996]]}}, "notes_on_the_results": {"notes": ["Another state ties with parallel spins, which are shown by convention.", "The lowest orders that were compared lie within 1 meV per magnetic atom of each other, so in this method the crystal would order only below about 10 K, if at all, unless other pairs of spins couple more strongly.", "The crystal's relaxation began in space group P6_3mc with 24 atoms in the primitive cell, and didn't keep that symmetry.", "Through its 6 O, V shares corners with 6 P. Through its 1 H and 3 O, each P shares corners with 3 V. That count leaves out K.", "The magnetic order is undecided, since the lowest states are too close to rank with confidence.", "The gap depends on the order: in r²SCAN+U and on the same k-points, another state, with opposed spins and no net moment, has a gap that is 0.33 eV wider.", "Occupations of the d shells' natural orbitals, out of 1 for each spin, with U = 1 eV on V: V, majority 0.99 × 2, 0.23, 0.20, 0.13 and minority 0.20, 0.18, 0.10, 0.07, 0.06.", "The electrons with a U may settle in several states, and this is the lowest that a search found in this cell. The orbitals with a U have less symmetry than the starting structure, and the atoms were free to follow.", "The band gap is direct, at the zone-boundary point k = (0, 1, 0). Both edges of the gap belong to the majority spin. Here k is in the reciprocal axes of the conventional cell."]}, "run_times": {"relaxation_and_ground_state": ["The learned potential PET-OMat, first guess at the structure, which DFT may not use (24 atoms): 9 s on 4 vCPUs (AMD EPYC).", "r²SCAN+U single point (24 atoms, 50 k-points, spin-polarised): 43 s on 4 vCPUs (AMD EPYC).", "r²SCAN+U search for the lowest filling of the orbitals, 3 runs (24 atoms, spin-polarised, light settings): from 23 s to 2.5 min (both of those: 12 k-points) on 4 vCPUs (AMD EPYC), summing to 5.0 min.", "r²SCAN+U single point, 14 runs (24 atoms): from 14 s (30 k-points, light settings) to 46 s (50 k-points, spin-polarised) on 4 vCPUs (AMD EPYC), summing to 7.3 min.", "r²SCAN+U single point, 7 runs (48 atoms, spin-polarised, light settings): from 18 s (20 k-points) to 34 s (24 k-points) on 16 vCPUs (AMD EPYC), summing to 3.0 min.", "r²SCAN+U relaxation, 6 runs (spin-polarised): from 26 s (24 atoms, 32 k-points, 7 steps) to 3.7 min (48 atoms, 72 k-points, 6 steps) on 16 vCPUs, summing to 6.4 min.", "r²SCAN+U single point with band energies, 2 runs (24 atoms, 144 k-points, spin-polarised): 25 s (bands at 8 k-points) and 37 s (bands at 58 k-points) on 16 vCPUs (AMD EPYC).", "Together these used 3.7 vCPU-hours."]}}